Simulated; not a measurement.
{"series": "Crystals of Pb with 2 ligands bound by 5 C", "what_changes": "the ligands, or the crystal's form", "about": "These values are gathered from the members' own records, and the series may have further members that aren't given here. A pair of members is compared in the methods that have both. The methods disagree on it if two put it in opposite orders, each by more than any stated margin, and it's otherwise too close to tell if one is within that margin. Signs are counted likewise. A percentage is null where the mean size is within the margin. Agreement between methods doesn't show that they're right.", "quantities": [{"quantity": "the static energy of sublimation, in kJ/mol", "methods_and_checks": ["Plane-wave PAW DFT in VASP 6.6.1, at 520 eV, without spin–orbit coupling. rev-vdW-DF2 relaxed the crystal, with its cell and in its starting symmetry unless a mode at Γ proved clearly unstable, and the free molecule. r²SCAN-D4, r²SCAN+rVV10 and, in all but the dearest crystals, PBE0-D4 are single points on those structures. The compound is taken to stay this crystal and to evaporate whole: melting, other crystal forms, the loss of a ligand and decomposition weren't calculated, so a value doesn't show that it can be sublimed. In a check against measurements, rev-vdW-DF2 met our marks for enthalpies and temperatures, but missed our mark for changes between like compounds. They're mostly halides, carbonyls, cyclopentadienyls and β-diketonates, with no amide or alkoxide. Some vibrations, single points and gases' shapes were redone after its first scores. On 69 measured crystals the enthalpy's mean error was 13% in rev-vdW-DF2, 13% in r²SCAN-D4, 19% in r²SCAN+rVV10 and 11% in PBE0-D4, with biases of +8%, +3%, +17% and +3%. Part of that is the measurements', as two of one compound differ by 13% on average, in the 39 that have several. In rev-vdW-DF2 the change between 92 like pairs was off by 14 kJ/mol (81% of its mean size), with the right sign in 40 of the 53 changes of 10 kJ/mol or more. On 29, the kelvins at which a measured pressure is reached were off by 8%, 12%, 8% and 12%, in that order of methods, and the pressures by a mean 1.0, 1.6, 1.0 and 1.7 powers of ten. For the 16 metal-organics, hypothetical packings included, log10 of the calculated pressure over the measured one averaged +1.2, +1.9, +0.1 and +2.4, and 9 M(acac)3's entropies of sublimation were 12 to 20% too high, which r²SCAN+rVV10's high enthalpies offset. Hypothetical packings were off by 24% in 25 enthalpies and 15% in 6 temperatures, in rev-vdW-DF2. The worst temperature, ZrBr4's, was off by -44%."], "members": [{"member": "Pb(C14H23)2 (C14H23 is CC(C)c1cc(C(C)C)c(C(C)C)[cH-]1) in P-1, COD 4300036", "note": "Free Pb(C14H23)2 has 2 modes under 15 cm⁻¹ in size. Unless it's only a group's turning, such a mode swings too far in the harmonic model, and each may overstate the pressure two to four times.", "rev-vdW-DF2": 157.0, "r²SCAN-D4": 134.4, "r²SCAN+rVV10": 158.2, "PBE0-D4": 127.6}, {"member": "Pb(C11H21Si2)2 (C11H21Si2 is C[Si](C)(C)c1cc[c-]([Si](C)(C)C)c1) in P2_1/c, COD 4077886", "rev-vdW-DF2": 149.7, "r²SCAN-D4": 132.7, "r²SCAN+rVV10": 147.6, "PBE0-D4": 135.1}, {"member": "Pb(C15H27Si)2 (C15H27Si is Cc1c(C)c([Si](C)(C)C(C)(C)C)[c-](C)c1C) in P2_1/c, COD 4078332", "rev-vdW-DF2": 166.7, "r²SCAN-D4": 143.8, "r²SCAN+rVV10": 168.2, "PBE0-D4": 136.7}], "agreement": {"margin": 2.0, "all methods": {"on_each_member's_sign": {"agree": 3, "disagree": 0}, "on_each_pair's_order": {"agree": 1, "disagree": 1, "too_close_to_tell": 1}}, "r²SCAN-D4 against rev-vdW-DF2": {"on_each_member's_sign": {"agree": 3, "disagree": 0}, "on_each_pair's_order": {"agree": 2, "disagree": 0, "too_close_to_tell": 1}, "mean_difference": -20.8, "mean_absolute_difference_as_percent_of_the_mean_size": 13.2, "mean_absolute_difference_in_changes_between_members_as_percent_of_their_mean_size": 34.7}, "r²SCAN+rVV10 against rev-vdW-DF2": {"on_each_member's_sign": {"agree": 3, "disagree": 0}, "on_each_pair's_order": {"agree": 3, "disagree": 0}, "mean_difference": 0.2, "mean_absolute_difference_as_percent_of_the_mean_size": 1.0, "mean_absolute_difference_in_changes_between_members_as_percent_of_their_mean_size": 21.2}, "PBE0-D4 against rev-vdW-DF2": {"on_each_member's_sign": {"agree": 3, "disagree": 0}, "on_each_pair's_order": {"agree": 1, "disagree": 1, "too_close_to_tell": 1}, "mean_difference": -24.7, "mean_absolute_difference_as_percent_of_the_mean_size": 15.6, "mean_absolute_difference_in_changes_between_members_as_percent_of_their_mean_size": 90.6}}}]}